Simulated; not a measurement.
{"material": "amorphous Ge₄₉Sb₁₈Se₃₃", "nominal_atomic_percent": {"Ge": 49.0, "Sb": 18.0, "Se": 33.0}, "how_its_cells_were_made": "A learned potential (a NEP) cooled 6 melts of about 100 atoms (starting temperature 1200 K) at 0.7 K/ps, under 0.3 GPa, and another, PET-MAD, annealed them. VASP, in r²SCAN+rVV10 without spin, then relaxed each glass's atoms and volume at 0 K. The melts were cooled under a load, which was chosen to bring six trial glasses near their measured densities. So fast a quench leaves more disorder than a real glass has, and the composition may really crystallise or unmix.", "cell": "Number 1 of 6. One cell's values scatter about the glass's.", "atoms_in_the_cell": {"Ge": 49, "Sb": 18, "Se": 33}, "structure": {"method": "A learned potential's quench, last relaxed in r²SCAN+rVV10 by our DFT code.", "cubic_cell_side_angstrom": 13.916, "positions_angstrom": {"Ge": [[3.48, 8.72, 11.12], [13.64, 7.86, 0.38], [2.0, 11.84, 2.58], [3.49, 11.37, 8.68], [11.28, 4.33, 10.14], [8.77, 2.73, 12.13], [12.97, 6.65, 6.26], [0.3, 0.83, 4.3], [9.67, 12.6, 9.69], [4.31, 12.46, 3.11], [5.5, 13.91, 10.63], [0.56, 0.01, 1.94], [11.9, 0.64, 5.14], [11.11, 2.0, 9.1], [10.96, 12.1, 13.71], [1.5, 1.93, 0.38], [4.51, 11.19, 13.68], [3.85, 13.33, 12.59], [9.29, 5.01, 11.51], [6.04, 5.44, 4.91], [5.49, 9.63, 12.1], [12.18, 0.74, 11.08], [7.79, 10.92, 7.17], [6.96, 5.93, 11.45], [13.28, 3.97, 6.24], [1.1, 2.55, 11.87], [6.93, 7.21, 1.03], [5.94, 5.93, 9.22], [6.19, 11.48, 10.65], [3.83, 7.4, 9.02], [5.6, 13.54, 6.5], [11.87, 8.48, 2.02], [3.16, 10.46, 6.37], [9.5, 5.43, 7.33], [13.32, 4.42, 11.6], [6.19, 7.7, 5.89], [9.75, 5.88, 3.61], [12.29, 12.72, 1.83], [5.05, 11.47, 5.21], [0.82, 6.42, 11.27], [1.5, 7.98, 3.75], [7.37, 8.08, 12.64], [9.99, 1.56, 13.86], [2.29, 7.91, 1.12], [2.28, 3.85, 8.4], [12.63, 10.6, 3.09], [11.53, 11.1, 6.67], [9.85, 8.59, 12.03], [3.88, 8.15, 6.64]], "Sb": [[13.22, 8.56, 11.73], [6.82, 4.58, 1.27], [4.84, 3.53, 6.36], [0.95, 10.52, 4.77], [10.17, 13.58, 3.33], [4.46, 5.18, 2.8], [4.09, 1.5, 0.47], [3.8, 0.07, 8.44], [5.3, 4.27, 12.83], [7.2, 9.93, 4.76], [11.8, 4.16, 2.78], [6.33, 1.56, 4.78], [12.84, 5.25, 0.19], [3.08, 6.65, 12.69], [3.88, 1.13, 3.34], [4.78, 8.03, 2.44], [1.43, 10.37, 10.46], [1.26, 12.52, 12.45]], "Se": [[11.42, 6.31, 8.81], [8.17, 4.39, 4.61], [8.45, 11.22, 11.26], [6.24, 3.65, 8.58], [10.59, 10.94, 4.45], [1.53, 13.22, 5.62], [9.85, 2.33, 2.22], [8.91, 1.41, 10.14], [8.79, 7.82, 2.55], [0.01, 2.94, 8.34], [7.58, 7.24, 7.9], [7.9, 13.28, 7.32], [1.59, 6.37, 8.96], [8.94, 13.36, 13.89], [12.32, 1.41, 13.43], [2.49, 6.53, 5.46], [9.89, 10.16, 8.19], [0.66, 0.47, 10.57], [3.04, 3.17, 10.65], [5.93, 11.51, 1.62], [1.28, 4.19, 1.1], [11.14, 2.85, 5.7], [10.48, 7.04, 5.64], [11.87, 13.39, 7.24], [13.3, 6.76, 3.61], [6.65, 1.98, 12.72], [5.9, 10.21, 8.58], [10.15, 9.92, 0.28], [13.31, 9.72, 7.12], [2.27, 10.41, 0.56], [11.74, 12.23, 11.35], [0.98, 3.09, 4.65], [10.14, 6.28, 13.38]]}}, "density": {"method": "The volume that VASP's r²SCAN+rVV10 gave after the learned potential's quench.", "known_error": "It was about 4% under the measured density in 32 chalcogenide glasses and films.", "g_per_cm3": 5.15}, "thermal_conductivity": {"method": "Calculated by the harmonic theory of Allen and Feldman, in r²SCAN+rVV10 without spin, by our plane-wave PAW DFT code. That relaxed the cell's atoms again at its volume, to 0.003 eV/Å, and found its force constants by perturbation theory, at 300 eV and Γ. They were interpolated to 4×4×4 wavevectors. The long-ranged forces of the Born charges are left out in this cell, where the filled and empty levels at that k-point, which may be a defect's, lie within 0.5 eV, and the levels there are smeared by 0.05 eV. A mode's diffusivity sums its couplings to the others by the heat flux, and we gave that sum's delta function a Gaussian's standard deviation of 0.42 meV, which is four spacings of the lower half of the modes. The modes have Bose–Einstein statistics, and the structure is frozen at every temperature. Anharmonicity, the long free paths of sound waves, any electrons' heat and a film's interfaces are left out.", "known_error": "It usually reads low, and it failed its check on changes. For about 35 chalcogenide glasses and films at room temperature, it gave a median of about 0.75 of the measured value, and 0.6 to 1.15 for eight in ten. Most bulk selenides read about 0.7, as did Ge₂Sb₂Te₅, the best-measured film, while one laboratory's films and two Te-rich glasses mostly read high. It followed the changes among bulk Ge–Ga–Se glasses, but among like tellurides it did worse than assuming none. Other temperatures are unchecked, and many such glasses soften or crystallise below 600 K.", "at_300_k_w_per_m_k": 0.197, "along_x_y_and_z_at_300_k_w_per_m_k": [0.185, 0.192, 0.214], "by_temperature_w_per_m_k": {"100 K": 0.176, "150 K": 0.188, "200 K": 0.193, "250 K": 0.195, "300 K": 0.197, "400 K": 0.198, "500 K": 0.199, "600 K": 0.199}}, "run_times": ["r²SCAN+rVV10 relaxation, perturbation theory and Allen–Feldman sums in our DFT code (100 atoms): 936 s on 16 vCPUs (AMD EPYC)."]}